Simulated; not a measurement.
{"formula": "PdTeSe", "space_group": "Pmn2_1", "property": "relaxed structure and formation energy", "method": {"name": "r²SCAN", "program": "dft", "known_error": "On compounds other than oxides and halides in our tests, it missed measured formation enthalpies by 0.06 eV per atom and volumes by 1.6% on average. Its competing phases and elements may have used any of our builds. Put on one zero, their energies agreed within 0.13 meV per atom in nine of ten, but about one magnetic run in fifty ended in another state."}, "notes": ["A learned potential took the relaxation's first steps, and DFT finished it. No distortion of lower symmetry was looked for, except any that an order of spins or orbitals brings, so the crystal may be unstable against one.", "The values with spin–orbit coupling rest on a further run, with no atom moved. All the others leave it out.", "The hull is built from a list of measured and predicted phases of these elements, in the same method. Most of those were relaxed by a learned potential and then loosely by DFT, which in a few left the potential's cell as it was.", "In our tests the cohesive energies of 22 transition metals missed by 0.4 eV per atom on average, and a compound carries its elements' errors in proportion.", "The states at the Fermi level are averaged over about 0.1 eV."], "structure": {"cell": {"a": 4.019, "b": 5.236, "c": 6.659}, "sites": [["Pd", "2a", 0, 0.2411, 0], ["Te", "2a", 0, 0.4519, 0.379], ["Se", "2a", 0, 0.05, 0.6159]], "relaxed_in": "r²SCAN", "before_relaxation": {"source": "a calculated one from the Alexandria database", "space_group": "Pmn2_1", "cell": {"a": 4.09, "b": 5.273, "c": 6.583}, "sites": [["Pd", "2a", 0, 0.2389, 0], ["Te", "2a", 0, 0.4558, 0.3802], ["Se", "2a", 0, 0.0459, 0.6203]]}}, "values": {"formation_energy_eV_per_atom": -0.284, "energy_above_hull_meV_per_atom": 46, "cohesive_energy_eV_per_atom": 3.25, "band_gap_eV": 0.0, "states_at_fermi_level_per_eV_per_atom": 0.44, "unenhanced_sommerfeld_coefficient_mJ_per_K2_per_mol_of_atoms": 1.04, "density_g_per_cm3": 7.42, "volume_Å3_per_atom": 23.35, "magnetic_order": "none", "formation_energy_with_spin_orbit_eV_per_atom": -0.277, "band_gap_with_spin_orbit_eV": 0.0, "states_at_fermi_level_with_spin_orbit_per_eV_per_atom": 0.45, "dimensions_of_bonding": 3, "is_polar": true, "nearest_neighbours_Å": {"Te–Se": 2.63, "Pd–Se": 2.64}, "neighbours": {"Pd": "3 Se (2 at 2.64 and 1 at 2.75 Å) and 3 Te (2 at 2.70 and 1 at 2.75 Å) [PdSe₃Te₃ octahedron, angles 82 to 99°]", "Te": "1 Se at 2.63 Å and 3 Pd (2 at 2.70 and 1 at 2.75 Å)", "Se": "1 Te at 2.63 Å and 3 Pd (2 at 2.64 and 1 at 2.75 Å)"}, "lowest_mixture_of_other_formulas": [{"formula": "PdSe2", "space_group": "Pbca", "share_of_atoms": 0.5, "formation_energy_eV_per_atom": -0.325, "structure_is_from": "the Materials Project"}, {"formula": "PdTe2", "space_group": "P-3m1", "share_of_atoms": 0.5, "formation_energy_eV_per_atom": -0.334, "structure_is_from": "the Materials Project"}], "energy_above_that_mixture_meV_per_atom": 46}, "notes_on_the_results": {"notes": ["Through its 3 Se, Pd shares corners with 6 Pd (Pd–Se–Pd 99 to 119°). That count leaves out Te.", "The formation energy is relative to fcc Pd (ferromagnetic in r²SCAN, unlike the real metal; the moments lower that metal by about 10 meV per Pd atom), trigonal Te and trigonal Se.", "Another structure of this formula, one from the Materials Project in space group P3m1, lies 39 meV per atom below the crystal. That structure has a formation energy of −0.323 eV per atom and 22.5 Å³ per atom, and is listed with 3 atoms in its primitive cell. On its own mesh of k-points, that structure's gap is zero in r²SCAN.", "No lower state came from starting with parallel or opposed spins."]}, "run_times": {"relaxation_and_ground_state": ["The learned potential PET-MAD, first guess at the structure, which DFT may not use (6 atoms): 12 s on 4 vCPUs (Intel Xeon).", "r²SCAN single point, 11 runs: from 12 s (6 atoms, 72 k-points, spin-polarised) to 53 s (12 atoms, 126 k-points, spin-polarised, light settings) on 4 vCPUs, summing to 6.2 min.", "r²SCAN single point, 2 runs (12 atoms, spin-polarised, light settings): 11 s (120 k-points) and 16 s (147 k-points) on 16 vCPUs.", "r²SCAN relaxation (6 atoms, 280 k-points, 10 steps): 1.8 min on 4 vCPUs (Intel Xeon).", "r²SCAN single point with band energies (6 atoms, 320 k-points, bands at 270 k-points): 23 s on 16 vCPUs (Intel Xeon).", "r²SCAN single point with density of states (6 atoms, 180 k-points, 1,440-point k-mesh for the density of states): 55 s on 4 vCPUs (Intel Xeon).", "r²SCAN+SOC single point with density of states (6 atoms, 180 k-points, 1,440-point k-mesh for the density of states): 53 s on 16 vCPUs (Intel Xeon).", "Together these used 64 vCPU-minutes."]}}